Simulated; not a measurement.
{"material": "Pb(111) on Mo₂C(101) (ζ-Fe₂N structure)", "family": "metal films on conducting carbides and nitrides", "design": {"metal": "Pb(111)", "substrate": "Mo2C(101)"}, "interface": "Pb(111) on Mo₂C(101) (ζ-Fe₂N structure)", "metal_structure": "fcc", "model": "A clean film on a clean face, at 0 K. It is strained to a common cell with at least six of its atoms to a layer, and never to a smaller one or a multiple of that, even where the two lattices match, so it usually meets the face at many different sites. The work of adhesion is the work to part them, or twice the metal's surface energy if that is less. The contact angle follows from it by the Young–Dupré equation.", "method": "r²SCAN+rVV10 with PAW, in the DFT code. The learned potential PET-MAD searched for the face's reconstruction and the film's placing, and DFT relaxed the lowest that it found, with the ceramic's lower half held and the film's outer layers rigid. There is no dipole correction. The search had left different reconstructions on the slab's top and its underside, and the film was laid on each. The first is the top's, and the second is the underside's, copied to the top. The work is counted from the more stable interface, which is the first, to the lower of the two bare slabs and of the two free films. The structures, the distances and the work before the sides relax are that interface's. The ceramic's surface energy is that of a slab with the lower of those two reconstructions on both sides, by r²SCAN+rVV10, with its own PAW datasets and a smooth cutoff centred on 450 eV. Each material's crystal, the ceramic's surface energy and the metal's were calculated once beforehand, and aren't among this design's timed runs. The crystals are from the DFT code, and a surface energy whose method isn't given above is from the DFT code.", "check_against_measurements": {"summary": "The work of adhesion was compared with published wetting, mostly read at second hand (Samsonov 1980, Xiao 1996, Nicholas 1998, Frage 2002, and others). Nearly all is of liquid drops, whose works were divided by 0.78, the median ratio of the liquids' measured tensions to the calculated surface energies. Only six pairs on these crystals were scored, too few for a verdict. Changes between Ag, Cu, Co and Ni on TiN were 0.89 J/m² off, against 1.68 for predicting none. The one change of substrate was 2.7 J/m² off, against a single doubtful angle for Co on ZrN, so the least change is supported only for a change of metal. On TiN and TiC, Ag, Cu, Co and Sn came out 0.5 to 1.2 J/m² too high. Pairs that reacted in the laboratory or were disputed were left out, though some are allowed here, such as Co on TiC. The angle was not scored, and the height is unchecked. Those six are all on the rock salt structure. Two that were found later, Cu on Mo₂C and Ag on Ti₂SnC, were missed by 0.1 and 0.2 J/m². The second was calculated to wet fully, so its value is just twice silver's surface energy. The other structures are unchecked, as are films of Sb, Bi and compounds.", "properties": {"work of adhesion": {"bar": "missed, with an error in a change of 1.30 J/m² where at most 0.45 was allowed, on 4 independent changes where 8 were needed", "least_change_taken_as_resolved": "1.5 J/m²"}}}, "warnings": ["To fit the cell, the film is strained by over 7% in one direction, far more than a thick film would hold. The work to part is that strained film's, while the metal's surface energy, which sets the contact angle and caps the work of adhesion, is the unstrained one."], "caution": "Some of these results are doubtful; see the notes after them.", "work_of_adhesion_J_per_m2": 0.93, "work_to_part_J_per_m2": 1.92, "work_to_part_before_sides_relax_J_per_m2": 2.75, "work_to_part_by_PET_MAD_J_per_m2": null, "given_back_as_sides_relax_J_per_m2": null, "contact_angle_degrees": 0, "metal_surface_energy_J_per_m2": 0.47, "ceramic_surface_energy_mean_of_both_faces_J_per_m2": 3.02, "first_layer_above_highest_ceramic_atom_angstrom": 2.0, "first_layer_to_nearest_ceramic_atom": {"Pb–Mo": {"least_angstrom": 2.89, "mean_angstrom": 2.97, "film_atoms": 12, "film_atoms_near_the_least": 12, "near_means_within_angstrom": 0.35}, "Pb–C": {"least_angstrom": 2.61, "mean_angstrom": 3.03, "film_atoms": 12, "film_atoms_near_the_least": 7, "near_means_within_angstrom": 0.35}}, "in_the_top_angstrom_of_a_cell_of_the_bare_face": "2 C and 4 Mo, for the reconstruction under the film", "area_angstrom2": 127.2, "film_principal_strains": [0.0998, -0.0931], "angle_as_laid_between_film_shortest_in_plane_bond_and_face_shortest_repeat_degrees": 21.2, "k_mesh": [4, 2, 1], "crystals": ["Mo₂C is indexed in Pbcn, with a = 4.718 Å, b = 6.040 Å, c = 5.197 Å, as DFT relaxed it. It started from the Materials Project's entry mp-1552, which PET-MAD relaxed first."], "structure_relaxed_by_PET_MAD": {"cell_angstrom": [[-7.02, 0.0, 0.0], [0.0, -18.12, 0.0], [0.0, 0.0, 31.331]], "elements": ["Mo", "Mo", "Mo", "Mo", "Mo", "Mo", "C", "C", "C", "C", "C", "C", "Mo", "Mo", "Mo", "Mo", "Mo", "Mo", "Mo", "Mo", "Mo", "Mo", "Mo", "Mo", "C", "C", "C", "C", "C", "C", "Mo", "Mo", "Mo", "Mo", "Mo", "Mo", "Mo", "Mo", "Mo", "Mo", "Mo", "Mo", "C", "C", "C", "C", "C", "C", "Mo", "Mo", "Mo", "Mo", "Mo", "Mo", "Mo", "Mo", "Mo", "Mo", "Mo", "Mo", "C", "C", "C", "C", "C", "C", "Mo", "Mo", "Mo", "Mo", "Mo", "Mo", "Mo", "Mo", "Mo", "Mo", "Mo", "Mo", "C", "C", "C", "C", "C", "C", "Mo", "Mo", "Mo", "Mo", "Mo", "Mo", "Mo", "Mo", "Mo", "Mo", "Mo", "Mo", "C", "C", "C", "C", "C", "C", "Mo", "Mo", "Mo", "Mo", "Mo", "Mo", "Pb", "Pb", "Pb", "Pb", "Pb", "Pb", "Pb", "Pb", "Pb", "Pb", "Pb", "Pb", "Pb", "Pb", "Pb", "Pb", "Pb", "Pb", "Pb", "Pb", "Pb", "Pb", "Pb", "Pb", "Pb", "Pb", "Pb", "Pb", "Pb", "Pb", "Pb", "Pb", "Pb", "Pb", "Pb", "Pb", "Pb", "Pb", "Pb", "Pb", "Pb", "Pb", "Pb", "Pb", "Pb", "Pb", "Pb", "Pb"], "positions_angstrom": [[-6.094, -8.302, 5.5], [-6.094, -2.262, 5.5], [-6.094, -14.342, 5.5], [-6.236, -11.321, 5.655], [-6.236, -5.281, 5.655], [-6.236, -17.361, 5.655], [-1.283, -11.378, 5.688], [-1.283, -5.338, 5.688], [-1.283, -17.418, 5.688], [-4.729, -9.807, 5.515], [-4.729, -3.767, 5.515], [-4.729, -15.847, 5.515], [-3.352, -11.323, 6.053], [-3.352, -5.283, 6.053], [-3.352, -17.363, 6.053], [-3.399, -8.304, 6.266], [-3.399, -2.264, 6.266], [-3.399, -14.344, 6.266], [-1.224, -9.769, 7.119], [-1.224, -3.729, 7.119], [-1.224, -15.809, 7.119], [-1.192, -6.74, 7.238], [-1.192, -0.7, 7.238], [-1.192, -12.78, 7.238], [-4.725, -6.781, 5.513], [-4.725, -0.741, 5.513], [-4.725, -12.821, 5.513], [-6.771, -8.296, 7.381], [-6.771, -2.256, 7.381], [-6.771, -14.335, 7.381], [-5.303, -6.77, 7.677], [-5.303, -0.73, 7.677], [-5.303, -12.81, 7.677], [-5.309, -9.838, 7.677], [-5.309, -3.798, 7.677], [-5.309, -15.878, 7.677], [-3.107, -8.266, 8.815], [-3.107, -2.226, 8.815], [-3.107, -14.306, 8.815], [-3.076, -11.364, 8.804], [-3.076, -5.324, 8.804], [-3.076, -17.404, 8.804], [-5.149, -11.341, 9.147], [-5.149, -5.301, 9.147], [-5.149, -17.381, 9.147], [-1.639, -9.799, 9.147], [-1.639, -3.759, 9.147], [-1.639, -15.839, 9.147], [-0.207, -11.344, 9.407], [-0.207, -5.304, 9.407], [-0.207, -17.384, 9.407], [-0.174, -8.324, 9.443], [-0.174, -2.284, 9.443], [-0.174, -14.364, 9.443], [-5.016, -9.794, 10.602], [-5.014, -3.752, 10.6], [-5.017, -15.834, 10.604], [-4.968, -6.745, 10.638], [-4.968, -0.704, 10.64], [-4.969, -12.786, 10.639], [-0.043, -6.79, 10.885], [-0.044, -0.749, 10.885], [-0.044, -12.832, 10.886], [-3.575, -8.31, 10.915], [-3.574, -2.268, 10.916], [-3.577, -14.35, 10.918], [-2.115, -6.807, 11.167], [-2.116, -0.763, 11.166], [-2.117, -12.847, 11.168], [-2.124, -9.809, 11.171], [-2.122, -3.766, 11.17], [-2.123, -15.845, 11.171], [-6.93, -8.327, 12.34], [-6.928, -2.285, 12.339], [-6.933, -14.366, 12.346], [-6.906, -11.373, 12.424], [-6.903, -5.328, 12.423], [-6.905, -17.406, 12.422], [-1.98, -11.343, 12.639], [-1.976, -5.299, 12.637], [-1.978, -17.377, 12.639], [-5.477, -9.828, 12.69], [-5.471, -3.784, 12.683], [-5.476, -15.864, 12.692], [-4.056, -11.369, 12.887], [-4.053, -5.327, 12.884], [-4.055, -17.405, 12.886], [-3.986, -8.362, 12.978], [-3.98, -2.318, 12.98], [-3.985, -14.401, 12.984], [-1.766, -9.717, 13.943], [-1.761, -3.672, 13.94], [-1.769, -15.755, 13.95], [-1.872, -6.852, 14.028], [-1.869, -0.809, 14.03], [-1.874, -12.893, 14.032], [-3.904, -6.749, 14.378], [-3.904, -0.705, 14.384], [-3.909, -12.786, 14.384], [-0.363, -8.259, 14.449], [-0.358, -2.213, 14.451], [-0.366, -14.299, 14.46], [-5.913, -6.758, 14.592], [-5.907, -0.707, 14.602], [-5.915, -12.794, 14.608], [-6.031, -9.784, 14.684], [-6.012, -3.724, 14.677], [-6.026, -15.817, 14.687], [-6.656, -14.31, 17.288], [-4.968, -11.35, 17.042], [-3.492, -26.614, 16.186], [-8.12, -23.371, 16.343], [-6.509, -20.326, 17.257], [-4.903, -17.353, 17.028], [-10.507, -14.488, 16.218], [-8.187, -11.306, 16.37], [-6.647, -26.358, 17.262], [-11.868, -23.419, 16.968], [-10.433, -20.532, 16.216], [-8.155, -17.353, 16.368], [-9.363, -17.3, 19.354], [-8.307, -14.245, 20.13], [-6.286, -29.209, 19.998], [-8.322, -26.214, 20.012], [-9.339, -23.196, 19.307], [-7.899, -20.259, 20.116], [-6.011, -17.254, 20.085], [-11.654, -14.173, 20.036], [-9.567, -29.33, 19.329], [-4.554, -26.32, 19.886], [-12.978, -23.292, 19.994], [-11.294, -20.298, 19.944], [-11.563, -18.449, 22.971], [-10.393, -15.429, 22.971], [-9.223, -12.409, 22.971], [-11.563, -27.508, 22.971], [-10.393, -24.488, 22.971], [-9.223, -21.468, 22.971], [-8.053, -18.449, 22.971], [-6.883, -15.429, 22.971], [-5.713, -12.409, 22.971], [-8.053, -27.508, 22.971], [-6.883, -24.488, 22.971], [-5.713, -21.468, 22.971], [-8.443, -16.435, 25.831], [-7.273, -13.415, 25.831], [-6.103, -28.515, 25.831], [-8.443, -25.495, 25.831], [-7.273, -22.475, 25.831], [-6.103, -19.455, 25.831], [-11.953, -16.435, 25.831], [-10.783, -13.415, 25.831], [-9.613, -28.515, 25.831], [-11.953, -25.495, 25.831], [-10.783, -22.475, 25.831], [-9.613, -19.455, 25.831]]}, "structure_relaxed_by_DFT": {"cell_angstrom": [[-7.02, 0.0, 0.0], [0.0, -18.12, 0.0], [0.0, 0.0, 31.331]], "elements": ["Mo", "Mo", "Mo", "Mo", "Mo", "Mo", "C", "C", "C", "C", "C", "C", "Mo", "Mo", "Mo", "Mo", "Mo", "Mo", "Mo", "Mo", "Mo", "Mo", "Mo", "Mo", "C", "C", "C", "C", "C", "C", "Mo", "Mo", "Mo", "Mo", "Mo", "Mo", "Mo", "Mo", "Mo", "Mo", "Mo", "Mo", "C", "C", "C", "C", "C", "C", "Mo", "Mo", "Mo", "Mo", "Mo", "Mo", "Mo", "Mo", "Mo", "Mo", "Mo", "Mo", "C", "C", "C", "C", "C", "C", "Mo", "Mo", "Mo", "Mo", "Mo", "Mo", "Mo", "Mo", "Mo", "Mo", "Mo", "Mo", "C", "C", "C", "C", "C", "C", "Mo", "Mo", "Mo", "Mo", "Mo", "Mo", "Mo", "Mo", "Mo", "Mo", "Mo", "Mo", "C", "C", "C", "C", "C", "C", "Mo", "Mo", "Mo", "Mo", "Mo", "Mo", "Pb", "Pb", "Pb", "Pb", "Pb", "Pb", "Pb", "Pb", "Pb", "Pb", "Pb", "Pb", "Pb", "Pb", "Pb", "Pb", "Pb", "Pb", "Pb", "Pb", "Pb", "Pb", "Pb", "Pb", "Pb", "Pb", "Pb", "Pb", "Pb", "Pb", "Pb", "Pb", "Pb", "Pb", "Pb", "Pb", "Pb", "Pb", "Pb", "Pb", "Pb", "Pb", "Pb", "Pb", "Pb", "Pb", "Pb", "Pb"], "positions_angstrom": [[-6.094, -8.302, 5.5], [-6.094, -2.262, 5.5], [-6.094, -14.342, 5.5], [-6.236, -11.321, 5.655], [-6.236, -5.281, 5.655], [-6.236, -17.361, 5.655], [-1.283, -11.378, 5.688], [-1.283, -5.338, 5.688], [-1.283, -17.418, 5.688], [-4.729, -9.807, 5.515], [-4.729, -3.767, 5.515], [-4.729, -15.847, 5.515], [-3.352, -11.323, 6.053], [-3.352, -5.283, 6.053], [-3.352, -17.363, 6.053], [-3.399, -8.304, 6.266], [-3.399, -2.264, 6.266], [-3.399, -14.344, 6.266], [-1.224, -9.769, 7.119], [-1.224, -3.729, 7.119], [-1.224, -15.809, 7.119], [-1.192, -6.74, 7.238], [-1.192, -0.7, 7.238], [-1.192, -12.78, 7.238], [-4.725, -6.781, 5.513], [-4.725, -0.741, 5.513], [-4.725, -12.821, 5.513], [-6.771, -8.296, 7.381], [-6.771, -2.256, 7.381], [-6.771, -14.335, 7.381], [-5.303, -6.77, 7.677], [-5.303, -0.73, 7.677], [-5.303, -12.81, 7.677], [-5.309, -9.838, 7.677], [-5.309, -3.798, 7.677], [-5.309, -15.878, 7.677], [-3.107, -8.266, 8.815], [-3.107, -2.226, 8.815], [-3.107, -14.306, 8.815], [-3.076, -11.364, 8.804], [-3.076, -5.324, 8.804], [-3.076, -17.404, 8.804], [-5.149, -11.341, 9.147], [-5.149, -5.301, 9.147], [-5.149, -17.381, 9.147], [-1.639, -9.799, 9.147], [-1.639, -3.759, 9.147], [-1.639, -15.839, 9.147], [-0.207, -11.344, 9.407], [-0.207, -5.304, 9.407], [-0.207, -17.384, 9.407], [-0.174, -8.324, 9.443], [-0.174, -2.284, 9.443], [-0.174, -14.364, 9.443], [-5.026, -9.782, 10.595], [-5.023, -3.74, 10.59], [-5.027, -15.819, 10.598], [-4.977, -6.754, 10.635], [-4.977, -0.711, 10.634], [-4.979, -12.794, 10.636], [-0.049, -6.789, 10.887], [-0.049, -0.746, 10.886], [-0.051, -12.829, 10.888], [-3.574, -8.314, 10.93], [-3.571, -2.27, 10.928], [-3.575, -14.352, 10.932], [-2.128, -6.784, 11.131], [-2.128, -0.74, 11.13], [-2.13, -12.822, 11.132], [-2.119, -9.822, 11.167], [-2.119, -3.78, 11.165], [-2.118, -15.859, 11.17], [-6.966, -8.334, 12.334], [-6.958, -2.288, 12.332], [-6.965, -14.369, 12.339], [-6.932, -11.367, 12.395], [-6.93, -5.324, 12.394], [-6.93, -17.405, 12.397], [-1.995, -11.36, 12.629], [-1.992, -5.322, 12.624], [-1.992, -17.4, 12.628], [-5.512, -9.824, 12.66], [-5.508, -3.78, 12.65], [-5.513, -15.862, 12.665], [-4.086, -11.379, 12.842], [-4.081, -5.336, 12.838], [-4.081, -17.415, 12.84], [-4.023, -8.36, 12.975], [-4.021, -2.312, 12.97], [-4.024, -14.398, 12.98], [-1.828, -9.716, 13.925], [-1.824, -3.668, 13.908], [-1.83, -15.748, 13.919], [-1.905, -6.847, 14.032], [-1.905, -0.808, 14.032], [-1.91, -12.887, 14.033], [-3.912, -6.707, 14.382], [-3.912, -0.663, 14.387], [-3.918, -12.743, 14.393], [-0.406, -8.281, 14.442], [-0.398, -2.239, 14.439], [-0.41, -14.315, 14.456], [-5.942, -6.777, 14.51], [-5.936, -0.728, 14.52], [-5.943, -12.816, 14.526], [-6.044, -9.773, 14.64], [-6.022, -3.718, 14.634], [-6.044, -15.803, 14.648], [-6.598, -14.319, 17.245], [-4.919, -11.411, 16.952], [-3.44, -26.699, 16.164], [-8.053, -23.358, 16.283], [-6.411, -20.343, 17.183], [-4.837, -17.413, 16.929], [-10.46, -14.572, 16.19], [-8.134, -11.303, 16.335], [-6.574, -26.36, 17.187], [-11.79, -23.498, 16.86], [-10.374, -20.627, 16.185], [-8.094, -17.35, 16.307], [-9.284, -17.363, 19.271], [-8.37, -14.266, 20.007], [-6.376, -29.126, 19.888], [-8.294, -26.117, 19.884], [-9.329, -23.119, 19.192], [-7.747, -20.307, 20.04], [-5.993, -17.196, 19.998], [-11.632, -14.038, 19.851], [-9.635, -29.278, 19.299], [-4.47, -26.356, 19.633], [-12.953, -23.274, 19.887], [-11.133, -20.283, 19.698], [-11.573, -18.499, 22.731], [-10.403, -15.479, 22.731], [-9.233, -12.459, 22.731], [-11.573, -27.558, 22.731], [-10.403, -24.538, 22.731], [-9.233, -21.518, 22.731], [-8.063, -18.499, 22.731], [-6.893, -15.479, 22.731], [-5.723, -12.459, 22.731], [-8.063, -27.558, 22.731], [-6.893, -24.538, 22.731], [-5.723, -21.518, 22.731], [-8.453, -16.485, 25.591], [-7.283, -13.465, 25.591], [-6.113, -28.565, 25.591], [-8.453, -25.545, 25.591], [-7.283, -22.525, 25.591], [-6.113, -19.505, 25.591], [-11.963, -16.485, 25.591], [-10.793, -13.465, 25.591], [-9.623, -28.565, 25.591], [-11.963, -25.545, 25.591], [-10.793, -22.525, 25.591], [-9.623, -19.505, 25.591]]}, "work_of_adhesion_is_capped": "The calculated work to part is larger than the metal's own work of cohesion, so the work of adhesion is the latter. The work to part is the interface's, and a margin of under about 0.1 J/m² doesn't settle which would break first.", "notes_on_the_results": {"warnings": ["The first layer's atoms have moved sideways against one another by 0.9 Å in rms, so that layer has turned or rearranged under the rest of the film, and the results are for that structure.", "The film lies on a reconstruction that, when bare, is 0.17 J/m² above the other. The work to part assumes that the face has time to rebuild as it's bared, and would be 2.09 J/m² if it hadn't. A film that is laid cold may stay on the lower reconstruction, where it takes 1.70 J/m² to part.", "The face's reconstructions come from short searches, so the film or the bare face may prefer yet another."], "why_null": "work_to_part_by_PET_MAD_J_per_m2 and given_back_as_sides_relax_J_per_m2 weren't calculated for the slabs that give the work to part."}, "run_times": ["search of a film's placings with PET-MAD (156 atoms): 163 s on 16 vCPUs (AMD EPYC).", "r²SCAN+rVV10 relaxation of a slab, 5 runs (48 to 156 atoms): 38 to 1,184 s each on 16 vCPUs (AMD EPYC, Intel Xeon).", "r²SCAN+rVV10 single point of a bare slab, 2 runs (108 atoms): 185 to 247 s each on 16 vCPUs (Intel Xeon).", "r²SCAN+rVV10 single point of a bare film in the DFT code, 2 runs (48 atoms): 52 to 87 s each on 16 vCPUs (Intel Xeon).", "r²SCAN+rVV10 single point of a joined cell, 2 runs (156 atoms): 139 to 447 s each on 16 vCPUs (AMD EPYC, Intel Xeon).", "search of a film's placings with PET-MAD (156 atoms): 162 s on 16 vCPUs (AMD EPYC).", "r²SCAN+rVV10 relaxation of a joined cell (156 atoms): 411 s on 16 vCPUs (AMD EPYC).", "r²SCAN+rVV10 relaxation of a bare slab, 2 runs (108 atoms): 362 to 749 s each on 16 vCPUs (Intel Xeon).", "r²SCAN+rVV10 relaxation of a bare film in the DFT code, 2 runs (48 atoms): 159 to 437 s each on 16 vCPUs (AMD EPYC, Intel Xeon)."]}